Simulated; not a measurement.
{"property": "how strain changes a point defect's energies", "host": "bcc Ta", "formula": "Ta", "defect": "Ga on a site of Ta", "symbol": "Ga_Ta", "method": "Plane-wave PAW DFT, in a supercell of 128 sites with 6×6×6 k-points, Methfessel–Paxton smearing of 0.2 eV and the defect's own symmetry, at 0 K and without vibrations, dispersion or spin–orbit coupling. It started on that site and was rattled and relaxed, and no other site was searched. PBEsol relaxed the atoms to 0.005 eV/Å without strain, and to 0.01 at each strain of the series. r²SCAN and RPBE each moved the atoms again, without strain. Each method has its own lattice and elastic constants, and its cutoff's middle is 390 eV in PBEsol, 450 eV in r²SCAN and 390 eV in RPBE. Each relaxed cell was searched for lower electronic states of that symmetry. A strained one starts from the unstrained structure and magnetic order, so another form may come lower under strain. Dipoles come from the stress less the perfect supercell's, averaged over the defect's own symmetry.", "known_error": "On about 4×4×4 k-points the main method (PBEsol, or RPBE in Fe, Co and Ni) missed 63 measured volumes of solutes and vacancies in elemental metals by just over 25% of their mean size on average, with every clear sign right, which narrowly fails a mark that was set beforehand. It was worst in iron and for both vacancies that were checked, whose contractions came out about twice the measured ones. No compound was checked. The series' departures from straight lines depend on the k-mesh, and are unsure.", "definitions": "Strain and stress are positive in tension. The conventional cell's a lies along x and its b in the plane of x and y, and tensors are listed as xx, yy, zz, yz, xz and xy. The elastic dipole is minus the formation energy's slope in the strain, with the atoms' chemical potentials fixed. The relaxation volume is that energy's slope in the pressure, where 1 Å³ is 6.24 meV/GPa. It's the crystal's change of volume at a fixed number of sites. An atom's listed neighbours are only its nearest, and may leave out bonds that are over about a tenth longer. Under biaxial strain the crystal is a film on the named plane with a free face, and under uniaxial stress a bar along the named direction with free sides, both by linear elasticity.", "notes": [], "host_crystal": {"space_group": "Im-3m", "a_b_c_Å": {"PBEsol": [3.281, 3.281, 3.281], "r²SCAN": [3.304, 3.304, 3.304], "RPBE": [3.339, 3.339, 3.339]}, "volume_per_atom_Å3": {"PBEsol": 17.65, "r²SCAN": 18.04, "RPBE": 18.61}, "bulk_modulus_GPa": {"PBEsol": 206, "r²SCAN": 201, "RPBE": 186}, "elastic_constants_in_PBEsol_GPa": {"C11": 286, "C12": 166, "C44": 77}}, "structure_in_PBEsol": {"point_group_within_0.04_Å": "m-3m", "in_words": "One Ga has 8 Ta at 2.86 Å, and lies on a site of Ta, which in the perfect crystal has 8 neighbours at a mean 2.84 Å.", "nearest_atoms_Å": ["Ga 0.00 0.00 0.00", "Ta 1.65 1.65 -1.65", "Ta -1.65 -1.65 1.65", "Ta -1.65 -1.65 -1.65", "Ta -1.65 1.65 -1.65", "Ta 1.65 1.65 1.65", "Ta 1.65 -1.65 -1.65", "Ta 1.65 -1.65 1.65", "Ta -1.65 1.65 1.65"]}, "Bader_charges_and_volumes_in_PBEsol": "Ga -0.61 e and 17.1 Å³", "elastic_dipole_eV": {"PBEsol": [-3.2, -3.2, -3.2, 0.0, 0.0, 0.0], "r²SCAN": [-3.4, -3.4, -3.4, 0.0, 0.0, 0.0], "RPBE": [-2.7, -2.7, -2.7, 0.0, 0.0, 0.0]}, "relaxation_volume_Å3": {"PBEsol": -2.5, "r²SCAN": -2.7, "RPBE": -2.4}, "slopes_of_the_formation_energy": {"meV_per_%_of_biaxial_strain": {"(1 1 0)": {"PBEsol": 31, "r²SCAN": 33, "RPBE": 27}}, "meV_per_%_of_strain_under_uniaxial_stress": {"[1 0 0]": {"PBEsol": 8, "r²SCAN": 9, "RPBE": 7}}}, "agreement_of_the_methods": "Each of the defect's volumes and slopes has 3 methods. Of the 3 that aren't close to zero, they agree on every sign, and their range is a median 18% of the largest size.", "series_in_PBEsol": {"hydrostatic_pressure": {"volume_change_%": [-1.5, 0.0, 1.5], "pressure_GPa": [3.18, 0.0, -3.0], "defect": {"change_in_formation_energy_meV": [-51, 0, 45], "mean_distance_from_Ga_to_its_8_nearest_Ta_Å": [2.838, 2.857, 2.876]}}, "biaxial_strain_on_(1 1 0)": {"strain_%": [-2.0, -1.0, 0.0, 1.0, 2.0], "stress_GPa": [-6.45, -3.11, 0.0, 2.81, 5.25], "volume_change_per_unit_strain": 0.96, "defect": {"change_in_formation_energy_meV": [-100, -40, 0, 22, 29], "mean_distance_from_Ga_to_its_8_nearest_Ta_Å": [2.831, 2.844, 2.857, 2.868, 2.878]}}, "uniaxial_stress_along_[1 0 0]": {"strain_%": [-1.0, 0.0, 1.0], "stress_GPa": [-1.66, 0.0, 1.61], "volume_change_per_unit_strain": 0.26, "defect": {"change_in_formation_energy_meV": [-14, 0, 3], "mean_distance_from_Ga_to_its_8_nearest_Ta_Å": [2.853, 2.857, 2.86]}}}, "run_times": ["PBEsol relaxation, in the DFT code (128 atoms): 143 s on 32 vCPUs (Intel Xeon).", "PBEsol relaxation and search for lower states of the perfect supercell, in the DFT code (128 atoms): 123 s on 32 vCPUs (AMD EPYC).", "PBEsol relaxation and search for lower states, in the DFT code (128 atoms): 1,745 s on 32 vCPUs (Intel Xeon).", "PBEsol relaxations and searches for lower states under strain of the perfect supercell, in the DFT code, 3 runs (128 atoms): 315 to 1,614 s each on 32 vCPUs (AMD EPYC).", "PBEsol relaxations and searches for lower states under strain, in the DFT code, 3 runs (128 atoms): 1,815 to 3,580 s each on 32 vCPUs (AMD EPYC, AMD EPYC 9755, Intel Xeon).", "PBEsol relaxations and searches for lower states under strain, in the DFT code, in which at least one calculation stopped for want of memory (128 atoms): 1,012 s on 32 vCPUs (Intel Xeon).", "r²SCAN relaxation and search for lower states of the perfect supercell, in the DFT code (128 atoms): 304 s on 32 vCPUs (AMD EPYC).", "r²SCAN relaxation and search for lower states, in the DFT code (128 atoms): 1,728 s on 32 vCPUs (AMD EPYC 9755).", "RPBE relaxation and search for lower states of the perfect supercell, in the DFT code (128 atoms): 116 s on 32 vCPUs (AMD EPYC).", "RPBE relaxation and search for lower states, in the DFT code (128 atoms): 897 s on 32 vCPUs (AMD EPYC)."]}